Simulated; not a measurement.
{"formula": "K2CaH3F", "space_group": "Immm", "property": "effective masses", "method": {"name": "r²SCAN without spin–orbit coupling or phonons, as the bare bands' conductivity masses, averaged over each edge's carriers at 300 K", "program": "The DFT code and BoltzTraP2 26.3.1", "known_error": "In our tests against HSE06 with spin–orbit coupling, r²SCAN's mean masses were 8% off for the electrons of 12 semiconductors and 13% off for the holes of nine, which were mostly too light."}, "notes": ["A carrier's mass is the harmonic mean over directions.", "The distance to the next band is the least at one k-point, among the states within 0.1 eV of the edge.", "Coordinates of k are in the reciprocal axes of the conventional cell.", "The remaining notes are on the crystal's structure and ground state.", "The gap in r²SCAN is typically 20 to 30% too narrow, by our tests."], "values": {"electron_mass_mₑ": 0.87, "electron_masses_by_direction_mₑ": {"along a": 0.47, "along b": 1.0, "along c": 2.9}, "electron_density_of_states_mass_mₑ": 1.7, "effective_density_of_conduction_states_at_300_K_per_cm3": 5.5e+19, "conduction_bottom_at": "zone-boundary point k = (0.5, 0, 0.5)", "distance_to_the_next_conduction_band_eV": 1.28, "hole_mass_mₑ": 2.4, "hole_masses_by_direction_mₑ": {"along c": 1.4, "along a": 2.2, "along b": 9.7}, "hole_density_of_states_mass_mₑ": 4.7, "effective_density_of_valence_states_at_300_K_per_cm3": 2.5e+20, "valence_top_at": "near k = (0.37, 0, 0)", "distance_to_the_next_valence_band_eV": 0.35}, "structure": {"cell": {"a": 4.378, "b": 4.415, "c": 14.007}, "sites": [["K", "4i", 0, 0, 0.3538], ["Ca", "2a", 0, 0, 0], ["H", "2b", 0, 0.5, 0.5], ["H", "4i", 0, 0, 0.1631], ["F", "2d", 0.5, 0, 0.5]], "relaxed_in": "r²SCAN", "starting_structure": "a calculated one from the Alexandria database"}, "ground_state": {"method": "r²SCAN", "program": "dft", "energy_above_hull_meV_per_atom": 26, "magnetic_order": "none"}, "run_times": {"this_property": ["r²SCAN single point with band energies, 3 runs (7 atoms, 64 k-points): from 8 s (bands at 1 k-point) to 12 s (bands at 31 k-points) on 4 vCPUs (Intel Xeon), summing to 29 s.", "r²SCAN single point with band energies, 4 runs (7 atoms, 64 k-points): from 4 s (bands at 320 k-points) to 11 s (bands at 273 k-points) on 16 vCPUs, summing to 29 s.", "BoltzTraP2, band interpolation and Boltzmann transport (7 atoms, 3 bands, 598 irreducible k-points): 21 s on 4 vCPUs (AMD EPYC).", "Together these used 11 vCPU-minutes."]}}